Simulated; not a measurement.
{"formula": "Na2Se2", "space_group": "P6_3/mmc", "property": "vacancy", "of": {"defect": "Na vacancy", "site": ["Na", "2c", "1/3", "2/3", 0.25], "charge": 0}, "method": {"name": "r²SCAN+rVV10 supercell, relaxed in a fixed cell", "program": "dft", "known_error": "In 25 pure metals the vacancy's energy was 0.3 eV from the measured one on average and up to 1.1 eV off, and five vacancies other than O's in compounds with a gap were 0.2 to 1.1 eV too low; no alloy or metallic compound was checked, and of magnetic compounds only two oxides, whose O vacancies were 0.3 and 0.9 eV too high."}, "notes": ["It is in a supercell of 72 atoms that repeats every 10.7 Å.", "In the compound the chemical potential of Na is at most its element's, and wherever it is lower, the vacancy costs less by as much.", "This functional tends to spread holes that may really be localised, with a distortion and a deep level, and no starting structure was made to localise a single one.", "Only the neutral defect was calculated, though in a crystal with a gap a charged one may cost less.", "An element's sites are numbered in the order in which the structure lists them."], "caution": "The crystal's structure or ground state is in some doubt; see the notes after the results.", "values": {"formation_energy_with_its_atom_put_in_its_element_eV": 2.7, "the_same_with_no_atom_moved_eV": 2.79, "element_as": "bcc Na (space group Im-3m)", "change_of_net_moment_muB": null}, "structure": {"cell": {"a": 4.626, "c": 10.668}, "sites": [["Na", "2a", 0, 0, 0], ["Na", "2c", "1/3", "2/3", 0.25], ["Se", "4f", "1/3", "2/3", 0.6354]], "relaxed_in": "r²SCAN+rVV10", "starting_structure": "a calculated one from the Materials Project"}, "ground_state": {"method": "r²SCAN+rVV10", "program": "dft", "energy_above_hull_meV_per_atom": 0, "magnetic_order": "none"}, "notes_on_the_results": {"notes": ["Of the sites that DFT relaxed, the cheapest is Na2.", "Relaxing moves the nearest atoms: 6 Se by 0.01 Å outwards.", "It has no moment in this cell, where both spins share an odd number of electrons equally, though a lone vacancy would have at least one unpaired. The crystal's gap in r²SCAN+rVV10 is 0.82 eV, and the vacancy leaves 1.0 holes in the valence band or near it.", "A learned potential (PET-OMat) gave DFT its first guesses, and found no other low minimum by pushing the atoms around this vacancy. Also relaxed: Na1, 0.17 eV higher (its largest move is Na's 0.13 Å).", "The remaining notes are on the crystal's structure and ground state.", "Only estimates put some other structures of this formula higher, so one may still be lower. They rest partly on a stored DFT result in the DFT code's r²SCAN, shifted by a fit to the scale of the DFT code's r²SCAN+rVV10, and partly on a structure that a learned potential relaxed, and DFT didn't.", "At its size, the gap in r²SCAN+rVV10 is typically 20 to 40% too narrow, by our tests, and can be under half the real one."]}, "run_times": {"this_property": ["The learned potential PET-OMat, relaxations of a supercell with a vacancy (71 atoms, 2 defect positions): 69 s on 16 vCPUs (AMD EPYC).", "r²SCAN+rVV10 relaxation in a fixed cell, 3 runs (12 k-points, 4 steps): from 23 s (71 atoms) to 48 s (72 atoms) on 16 vCPUs (AMD EPYC), summing to 1.8 min.", "r²SCAN+rVV10 single point, 7 runs (71 atoms): from 15 s (12 k-points) to 52 s (12 k-points, spin-polarised) on 16 vCPUs (AMD EPYC), summing to 4.6 min.", "r²SCAN+rVV10 single point, 2 runs (8 atoms): 6 s (108 k-points) and 10 s (324 k-points) on 4 vCPUs (AMD EPYC).", "Together these used 2.0 vCPU-hours.", "Its runs, timed or not, include those on the perfect crystal, but not any shared ones behind its element's energy."]}}